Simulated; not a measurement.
{"formula": "CuBSe2", "space_group": "I-42d", "property": "point defect", "of": {"defect": "interstitial Cu"}, "method": {"name": "DD-RSH-CAM supercell at one k-point, with the atoms held where r²SCAN left them after a search in PBEsol, and corrected for its size", "program": "VASP 6.6.1, with our DFT code for the band gap and the permittivities, our DFT code for the step to the valence-band top, and pydefect 0.10.1 for the correction", "known_error": "This sort of defect wasn't checked systematically, but donors' levels deeper than 0.1 eV were 0.4 eV from measured ones on average, and anion vacancies' 0.2 eV. Any check of this hybrid's levels against measurement, here or in the notes, used r²SCAN's step from the supercell's highest filled level to the valence-band top. None was repeated with the hybrid's own step, which is used here. That step is calculated in our DFT code, and is taken to be the same in VASP."}, "notes": ["Each charge's spin was chosen in PBEsol, at a k-point that splits degenerate levels, so a higher one may be the true one. Only its likeliest places were calculated, so a lower one may have been missed. Only the nearest neighbours are listed, so longer bonds may be left out.", "The remaining notes are on the crystal's structure and ground state.", "r²SCAN puts Cu's and Ag's filled d levels too high, so such a compound's gap is typically 0.6 to 1.1 eV too narrow, and can close."], "structure": {"cell": {"a": 5.287, "c": 9.67}, "sites": [["Cu", "4a", 0, 0, 0], ["B", "4b", 0, 0, 0.5], ["Se", "8d", 0.2963, 0.25, 0.125]], "relaxed_in": "r²SCAN", "starting_structure": "a calculated one from the Materials Project"}, "values": {"host_band_gap_eV": 2.65, "stable_charges": [1, -1, -2], "transition_levels": [{"charges": "+1/-1", "above_valence_band_eV": 2.19, "below_conduction_band_eV": 0.47}, {"charges": "-1/-2", "above_valence_band_eV": 2.61, "below_conduction_band_eV": 0.04}]}, "ground_state": {"method": "r²SCAN", "program": "our DFT code", "energy_above_hull_meV_per_atom": 42, "magnetic_order": "none"}, "notes_on_the_results": {"notes": ["Charges from +3 to −3 were calculated, in a supercell of 48 atoms whose images lie 9.7 Å apart. There, at one mean-value k-point, away from Γ, VASP relaxed 13 defect structures with PBEsol, and then, with r²SCAN, the best at each charge that the defect held. A relaxation stops, often at its first step in the second functional, once it is predicted to gain under 4 meV more in the first or 8 meV in the second, and that gain is counted. One that runs out of steps may have up to 50 meV left. The size correction (after Kumagai and Oba) uses a static permittivity of 9.9.", "VASP then ran DD-RSH-CAM on five of the defect's structures and on the perfect cell, with the atoms held. Those are the states that were stable in r²SCAN or might become so, and the hybrid hasn't tested any other charge. The valence-band top is the perfect cell's highest level, moved by DD-RSH-CAM's own step from its k-point to the true top, and the gap of 2.7 eV is DD-RSH-CAM's by our DFT code. The step from the perfect cell's highest filled level to the valence-band top is 0.46 eV, by two DD-RSH-CAM runs in our DFT code on r²SCAN's structures: the perfect supercell at its one k-point, and the crystal's own cell on a k-mesh. Having only one k-point shifts that level, usually downwards through the exact exchange, and counting the step from it cancels that error. DD-RSH-CAM's share of exact exchange falls from 100% at short range to 11% at long range, which is the inverse of the crystal's electronic permittivity, and is half way between at 0.4 Å. In our tests DD-RSH-CAM gives Cu₂O its measured gap, but makes those of CuCl, CuBr and CuI 0.5 to 0.8 eV too wide.", "As the Fermi level rises through the gap, the defect's charge goes from +1 to −1, then −2. (+1/−1) lies 2.19 eV above the valence-band top and 0.47 eV below the conduction-band bottom. It takes more than one electron at once (negative U), and there the charge 0 lies 0.20 eV higher. (−1/−2) lies 2.61 eV above the valence-band top and 0.04 eV below the conduction-band bottom.", "At a charge of +1, it has 2 B at 2.25 to 2.28 Å, 2 Cu at 2.37 Å and 5 Se at 2.48 to 2.69 Å. At a charge of −1, it has 2 B at 1.98 to 2.24 Å, 1 Se at 2.31 Å and 2 Cu at 2.35 Å, and one B atom has moved 1.1 Å towards it. At a charge of −2, with one unpaired electron and 60% of the atoms' spin on one B and one Cu, it has 2 B at 1.97 to 2.07 Å, 1 Se at 2.22 Å and 2 Cu at 2.38 to 2.52 Å, and one B atom has moved 1.1 Å towards it.", "At a charge of −3 at least one starting structure didn't settle, or rearranged the whole cell, and is left out. Where Cu has a partly filled d or f shell, its levels are less sure, since its structures and spins are r²SCAN's, and a hybrid too can misplace such a shell. That near the conduction-band bottom, and at so high a charge, (−1/−2) may not lie in the gap at all, given the error of the correction for the cell's size."]}, "run_times": {"this_property": ["Our DFT code, r²SCAN DFPT permittivity and Born charges with their ground state (8 atoms, 5×5×5 k-mesh, 5×5×5 k-mesh for the density and further k-points of its own for the field's response): 31 s on 4 vCPUs (AMD EPYC).", "Our DFT code, RPA@r²SCAN dielectric matrix at one q-point with its ground state (8 atoms, 9 k-points, 1,213 empty bands, 150 eV screening cutoff): 27 s on 16 vCPUs (AMD EPYC).", "Our DFT code, DD-RSH-CAM single point (8 atoms, 75 k-points): 21 s on 16 vCPUs (AMD EPYC).", "Our DFT code, DD-RSH-CAM's screened stand-in single point with band energies (8 atoms, 75 k-points, bands at 2 k-points): 42 s on 16 vCPUs (AMD EPYC).", "Our DFT code, r²SCAN single point (8 atoms, 75 k-points): 4 s on 4 vCPUs (AMD EPYC).", "Our DFT code, HSE06 single point with band energies (8 atoms, 75 k-points, bands at 2 k-points): 17 s on 16 vCPUs (AMD EPYC).", "Our DFT code, r²SCAN single point with band energies (8 atoms, 147 k-points, bands at 4 k-points): 13 s on 4 vCPUs (AMD EPYC).", "Our DFT code, r²SCAN DFPT Γ-point phonons, permittivity and Born charges with their ground state (8 atoms, 5×5×5 k-mesh, 5×5×5 k-mesh for the density and further k-points of its own for the field's response): 31 s on 16 vCPUs (Intel Xeon).", "pydefect, finite-size charge corrections, 23 runs: 2 to 3 s each on 4 vCPUs (Intel Xeon), summing to 47 s.", "Our DFT code, DD-RSH-CAM single point of the perfect supercell for the step to the valence-band top (48 atoms, 1 k-point): 19 s on 16 vCPUs (Intel Xeon).", "Our DFT code, DD-RSH-CAM single point with band edges for the step to the valence-band top (8 atoms, 180 k-points): 31 s on 16 vCPUs (Intel Xeon).", "Its runs, timed or not, include those on the perfect crystal, and the semilocal search for the defect's structures."]}}